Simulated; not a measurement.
{"formula": "MnIrGa", "space_group": "Pnma", "property": "magnetic ground state among collinear orders", "method": {"name": "r²SCAN", "program": "dft", "known_error": "On metals of V to Ni other than oxides and halides in our tests, it told rightly whether a magnet has a net moment or is an antiferromagnet in 82 of 96, made strong magnets' net moments 14% too large on average, and gave moments to 13 of 22 that have no magnetic order. Its competing phases and elements may have used any of our builds. Put on one zero, their energies agreed within 0.13 meV per atom in nine of ten, but about one magnetic run in fifty ended in another state."}, "notes": ["The moments are spins alone, and a site's is that within a sphere whose radius is about 0.4 of its atom's shortest bond.", "The values with spin–orbit coupling rest on a further run, with no atom moved and the spins started along c. All the others leave it out.", "Plain r²SCAN's moments in the antiferromagnetic metals that we tested were about right where the measured ones are large, but 1 to 2 μB too high where those are about 2 μB or less. Plain r²SCAN also gives moments, small or large, to many metals that have no magnetic order.", "r²SCAN's large moments on Mn made several metals' volumes over 5% too large in our tests."], "caution": "Some of these results are doubtful; see the notes after them.", "values": {"magnetic_order": "antiferromagnetic", "kind_of_order_is_decided_in_this_method": true, "net_moment_μB_per_formula_unit": 0.0, "site_moments_μB": {"Mn": [3.73, -3.73], "Ir": [0.08, -0.08], "Ga": [0.05, -0.05, 0.0]}, "with_spin_orbit": {"sizes_of_spin_moments_μB": {"Mn": 3.72}}, "without_it_on_the_same_k_points": {"sizes_of_spin_moments_μB": {"Mn": 3.74}}, "list_of_orders": [{"order": "spins opposed in none of the Mn–Mn pairs at 2.69 Å, all at 4.16 Å and all at 4.90 Å", "energy_meV_per_magnetic_atom": -53}, {"order": "the ground state's order (spins opposed in half of the Mn–Mn pairs at 2.69 Å, none at 4.16 Å and half at 4.90 Å)", "energy_meV_per_magnetic_atom": -47}, {"order": "spins opposed in all of the Mn–Mn pairs at 2.69 Å, none at 4.16 Å and all at 4.90 Å", "energy_meV_per_magnetic_atom": -36}, {"order": "spins opposed in half of the Mn–Mn pairs at 2.69 Å, half at 4.16 Å and none at 4.90 Å", "energy_meV_per_magnetic_atom": -29}, {"order": "parallel spins", "energy_meV_per_magnetic_atom": 0}]}, "structure": {"cell": {"a": 5.356, "b": 4.078, "c": 7.764}, "sites": [["Mn", "4c", 0.0548, 0.25, 0.2415], ["Ir", "4c", 0.1839, 0.25, 0.575], ["Ga", "4c", 0.1862, 0.25, 0.9064]], "relaxed_in": "r²SCAN", "starting_structure": "a calculated one from the Open Quantum Materials Database"}, "ground_state": {"method": "r²SCAN", "program": "dft", "energy_above_hull_meV_per_atom": 0}, "notes_on_the_results": {"notes": ["By their coarse meshes of k-points, the list's energies can be several meV off.", "Spins are opposed in half of the Mn–Mn pairs at 2.68 Å. The spins form (101) layers 2.3 Å apart, two up and two down.", "This is the lowest state found from 12 collinear starts. The list's distances and energies, per Mn, are from rougher runs with fewer k-points, on the structure relaxed from parallel spins. With the two compared states relaxed and with the full k-points, this state lies 66 meV per Mn below parallel spins. The order that is lowest in the list ends 1.8 meV per Mn above this one. The list leaves out further states, from −20 up.", "By our own fit to the orders' energies, the couplings compete. So a non-collinear order, which this search leaves out, may be lower.", "In its magnetic order, a distortion strains the crystal by up to 1.1% and shifts atoms by up to 0.03 Å, which is averaged out in the structure that is given."]}}